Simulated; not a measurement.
{"formula": "U2Sn2S7", "space_group": "Imm2", "property": "effective masses", "method": {"name": "r²SCAN without spin–orbit coupling or phonons, as the bare bands' conductivity masses, averaged over each edge's carriers at 300 K", "program": "The DFT code and BoltzTraP2 26.3.1"}, "notes": ["A carrier's mass is the harmonic mean over directions.", "The distance to the next band is the least at one k-point, among the states within 0.1 eV of the edge.", "The masses are averaged over magnetic domains.", "The moments are held in their order, which a real crystal may have lost at 300 K. Another order, even of nearly the same energy, can halve or double a heavy mass.", "In reality an actinide's 5f bands are much changed by spin–orbit coupling and by correlation, which are left out, so the figures for any edge that is made of them are only a rough guide.", "The remaining notes are on the crystal's structure and ground state.", "A partly filled 5f shell has several states in r²SCAN, and a calculation can end in one that is up to 0.1 eV per atom above the lowest, with another gap and another ranking of the magnetic orders.", "The ground state's moments on uranium are the spins alone, without the orbital moments that spin–orbit coupling brings. The real moments on uranium, and their order, may be quite different, or they may vanish.", "r²SCAN puts the filled 5f levels of uranium too high and the empty ones too low, so the real gap may be much wider than r²SCAN's.", "The ground state's two gaps alone don't show whether spin–orbit coupling has inverted the bands.", "r²SCAN can choose the wrong magnetic order, or give one to a crystal that really has none."], "caution": "Some of these results are doubtful; see the notes after them.", "values": {"electron_mass_mₑ": 13, "electron_masses_by_direction_mₑ": {"along a": 7.7, "along b": 17, "along c": 25}, "electron_density_of_states_mass_mₑ": 13, "effective_density_of_conduction_states_at_300_K_per_cm3": 1.2e+21, "distance_to_the_next_conduction_band_of_its_spin_eV": 0.01, "hole_mass_mₑ": 1.3, "hole_masses_by_direction_mₑ": {"along c": 0.81, "along b": 1.4, "along a": 3.0}, "hole_density_of_states_mass_mₑ": 2.2, "effective_density_of_valence_states_at_300_K_per_cm3": 8.3e+19, "distance_to_the_next_valence_band_of_its_spin_eV": 0.02}, "structure": {"cell": {"a": 3.781, "b": 14.597, "c": 8.781}, "sites": [["U", "4d", 0, 0.2396, 0], ["Sn", "2a", 0, 0, 0.2458], ["Sn", "2b", 0, 0.5, 0.2423], ["S", "2a", 0, 0, 0.946], ["S", "4d", 0, 0.1318, 0.5118], ["S", "4d", 0, 0.3181, 0.3026], ["S", "4d", 0, 0.3483, 0.6862]], "relaxed_in": "r²SCAN", "starting_structure": "a calculated one from the Alexandria database"}, "ground_state": {"method": "r²SCAN", "program": "dft", "energy_above_hull_meV_per_atom": 126, "magnetic_order": "antiferromagnetic"}, "notes_on_the_results": {"notes": ["Spin–orbit coupling, which is left out, takes much of r²SCAN's gap, so the real masses may be far from these, and even several times lighter.", "HSE06 leaves no gap, so the real crystal may be a semimetal without these band edges.", "The magnetic cell is twice as large as the crystal's primitive cell. That folds the bands, so the next band can be the same one, brought from another wavevector."], "on_the_method": {"known_error": "We have no test on magnets or on bands as narrow as its electrons', whose masses depend strongly on the functional, and whose real carriers often hop as small polarons."}}, "run_times": {"this_property": ["r²SCAN single point with band energies, 7 runs (22 atoms, 384 k-points, spin-polarised): from 2.1 min (bands at 1 k-point) to 4.9 min (bands at 320 k-points) on 16 vCPUs (Intel Xeon), summing to 24 min.", "BoltzTraP2, band interpolation and Boltzmann transport (22 atoms, 22 bands, 581 irreducible k-points): 45 s on 4 vCPUs (AMD EPYC).", "Together these used 6.5 vCPU-hours."]}}